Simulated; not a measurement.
{"formula": "CdBeTe2", "space_group": "I-42d", "property": "point defect", "of": {"defect": "interstitial Be"}, "method": {"name": "HSE06 supercell at one k-point, with the atoms held where r²SCAN+rVV10 left them after a search in PBEsol, and corrected for its size", "program": "VASP 6.6.1, with our DFT code for the band gap and the permittivities, and pydefect 0.10.1 for the correction"}, "notes": ["Charges from +2 to −4 were calculated, in a supercell of 48 atoms whose images lie 11.4 Å apart. There, at one mean-value k-point, away from Γ, VASP relaxed 15 defect structures with PBEsol, and then, with r²SCAN+rVV10, the best at each charge that the defect held. A relaxation stops, often at its first step in the second functional, once it is predicted to gain under 4 meV more in the first or 8 meV in the second, and that gain is counted. One that runs out of steps may have up to 50 meV left. The size correction (after Kumagai and Oba) uses a static permittivity of 9.6 to 10.0 by axis.", "Each charge's spin was chosen at a k-point that splits degenerate levels, and in PBEsol unless another came close there, so a higher one may be the true one. Only its likeliest places were calculated, so a lower one may have been missed. Only the nearest neighbours are listed, so longer bonds may be left out.", "The remaining notes are on the crystal's structure and ground state.", "The gap in r²SCAN+rVV10 is typically 20 to 30% too narrow, by our tests.", "With spin–orbit coupling a gap in r²SCAN+rVV10 is usually too narrow, so it needn't be nearer the real one than the gap without."], "caution": "Some of these results are doubtful; see the notes after them.", "structure": {"cell": {"a": 6.141, "c": 11.774}, "sites": [["Cd", "4a", 0, 0, 0], ["Be", "4b", 0, 0, 0.5], ["Te", "8d", 0.3002, 0.25, 0.125]], "relaxed_in": "r²SCAN+rVV10", "starting_structure": "a calculated one from the Alexandria database"}, "values": {"host_band_gap_eV": 2.73, "stable_charges": [2, 0, -1, -2], "further_charges_may_be_stable": true, "transition_levels": [{"charges": "+2/0", "above_valence_band_eV": 1.51, "below_conduction_band_eV": 1.23}, {"charges": "0/-1", "above_valence_band_eV": 2.26, "below_conduction_band_eV": 0.47}, {"charges": "-1/-2", "above_valence_band_eV": 2.54, "below_conduction_band_eV": 0.2}]}, "ground_state": {"method": "r²SCAN+rVV10", "program": "our DFT code", "energy_above_hull_meV_per_atom": 18, "magnetic_order": "none"}, "notes_on_the_results": {"notes": ["VASP then ran HSE06 on seven of the defect's structures and on the perfect cell, with the atoms held. Those are the states that were stable in r²SCAN or might become so, and the hybrid hasn't tested any other charge. The valence-band top is the perfect cell's highest level, moved by r²SCAN's step from its k-point to the true top, and the gap of 2.7 eV is HSE06's by our DFT code. These values leave out spin–orbit coupling, which narrows the ground state's gap by 0.26 eV.", "As the Fermi level rises through the gap, the defect's charge goes from +2 to 0, then −1, then −2. (+2/0) lies 1.51 eV above the valence-band top and 1.23 eV below the conduction-band bottom. It takes more than one electron at once, but there the charge +1 lies 0.06 eV higher, so near that a negative U isn't shown. (0/−1) lies 2.26 eV above the valence-band top and 0.47 eV below the conduction-band bottom. (−1/−2) lies 2.54 eV above the valence-band top and 0.20 eV below the conduction-band bottom.", "Counting from the valence-band top, the study from r²SCAN+rVV10's energies, in the same gap, has (+2/0) at 1.45 eV; (0/−1) at 2.17 eV; (−1/−2) at 2.47 eV.", "At a charge of +2, it has 4 Te at 2.52 to 2.60 Å and 1 Cd at 2.99 Å. At a charge of 0, it has 2 Cd at 2.39 to 2.55 Å, 3 Te at 2.49 to 2.55 Å and 2 Be at 2.59 to 2.68 Å, and one Cd atom has moved 1.3 Å towards it. At a charge of −1, with one unpaired electron and 51% of the atoms' spin on one Be and one Cd, it has 2 Cd at 2.39 Å, 2 Te at 2.43 Å and 1 Be at 2.77 Å, and one Cd atom has moved 1.3 Å towards it. At a charge of −2, it has 2 Cd at 2.38 to 2.45 Å and 3 Te at 2.46 to 2.50 Å, and 2 Cd atoms have moved 1.2 to 1.3 Å off their sites.", "At a charge of −2 and −4 at least one starting structure didn't settle, or rearranged the whole cell, and is left out. That near the conduction-band bottom, and at so high a charge, (−1/−2) may not lie in the gap at all, given the error of the correction for the cell's size. At a charge of −1 or −2 the defect has more electrons than its kind usually holds. The extra electrons may be trapped on the host's atoms beside it, and no run shows whether they would be lower if trapped far away.", "HSE06 often makes so wide a gap too narrow, by a few tenths of an eV or, in the widest, by over 2 eV, so levels may lie further from one edge or both than is given, and one just inside the true gap may be missed."], "on_the_method": {"known_error": "This sort of defect wasn't checked systematically, but donors' levels deeper than 0.1 eV were 0.3 eV from measured ones on average, and anion vacancies' 0.5 eV."}}, "run_times": {"this_property": ["Our DFT code, r²SCAN single point, 2 runs (8 atoms): 7 s (75 k-points) and 13 s (200 k-points) on 4 vCPUs (AMD EPYC).", "Our DFT code, r²SCAN single point with band energies, 3 runs (8 atoms, 75 k-points): from 10 s (bands at 9 k-points) to 19 s (bands at 49 k-points) on 4 vCPUs (AMD EPYC), summing to 39 s.", "Our DFT code, HSE06 single point with band energies (8 atoms, 75 k-points, bands at 3 k-points): 84 s on 16 vCPUs (AMD EPYC).", "Our DFT code, r²SCAN single point with band energies (8 atoms, 5×5×5 k-mesh, bands at 4 k-points): 8 s on 4 vCPUs (AMD EPYC).", "Our DFT code, r²SCAN DFPT Γ-point phonons, permittivity and Born charges with their ground state (8 atoms, 75 k-points, further k-points of its own for the field's response): 38 s on 16 vCPUs (AMD EPYC).", "pydefect, finite-size charge corrections, 25 runs: 2 to 3 s each on 4 vCPUs (Intel Xeon), summing to 51 s.", "Its runs, timed or not, include those on the perfect crystal, and the semilocal search for the defect's structures."]}}